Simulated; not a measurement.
{"formula": "NdNiIn4", "space_group": "Cmcm", "property": "plasma frequency and Fermi velocity", "method": {"name": "r²SCAN", "program": "Our DFT code and BoltzTraP2 26.3.1", "known_error": "In our tests on 28 metals, its plasma frequencies missed the measured ones by 13% in the median and were mostly too high, most of all in the magnets Fe and FeSn, at 1.7 and 2.6 times the measured."}, "notes": ["BoltzTraP2 interpolated the bands from 914 irreducible k-points. The sums over the Fermi surface are at 300 K, without spin–orbit coupling. The plasma frequency is Drude's, unscreened. All electrons are taken to have one mean free path λ, which isn't calculated. Correlations that make electrons heavier are left out.", "The remaining notes are on the crystal's structure and ground state.", "Nd is calculated as trivalent, with its 4f electrons held in the core, so their moment and levels are left out. Its PAW file is pslibrary's, regenerated with an added f projector that was set by agreement with VASP."], "structure": {"cell": {"a": 4.442, "b": 16.765, "c": 7.217}, "sites": [["Nd", "4c", 0, 0.3826, 0.25], ["Ni", "4c", 0, 0.726, 0.25], ["In", "4a", 0, 0, 0], ["In", "4c", 0, 0.5753, 0.25], ["In", "8f", 0, 0.189, 0.0482]], "relaxed_in": "r²SCAN", "starting_structure": "a calculated one from the Materials Project"}, "values": {"plasma_frequency_eV": 4.12, "rms_fermi_velocity_1e5_m_per_s": 6.3, "resistivity_times_mean_free_path_1e-16_ohm_m2": 19.9, "lowest_plasma_frequency_eV": 3.13, "highest_plasma_frequency_eV": 4.79, "resistivity_times_mean_free_path_along_best_axis_1e-16_ohm_m2": 15.4, "resistivity_times_mean_free_path_along_worst_axis_1e-16_ohm_m2": 30.9}, "ground_state": {"method": "r²SCAN", "program": "our DFT code", "energy_above_hull_meV_per_atom": 3, "magnetic_order_without_4f_moments": "none"}, "notes_on_the_results": {"notes": ["The plasma frequency is 4.79 eV along a, 4.27 along c and 3.13 along b, with a root mean square of 4.12. On their own k-mesh, these sums have 0.37 states per eV and atom at the Fermi level.", "The resistivity times λ is 15.4 × 10⁻¹⁶ Ω m² along a, 18.5 along c and 30.9 along b, with a harmonic mean of 19.9."]}, "run_times": {"this_property": ["Our DFT code, r²SCAN single point with band energies, 7 runs (12 atoms, 162 k-points): from 12 s (bands at 80 k-points) to 51 s (bands at 914 k-points) on 16 vCPUs (AMD EPYC), summing to 3.0 min.", "BoltzTraP2, band interpolation and Boltzmann transport, 4 runs (12 atoms, 7 bands): from 6 s (80 irreducible k-points) to 10 s (914 irreducible k-points) on 4 vCPUs (AMD EPYC), summing to 28 s.", "Together these used 49 vCPU-minutes."]}}